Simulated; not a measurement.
{"formula": "BaYBr4", "space_group": "C2/c", "property": "optical response and colour of a metal", "method": {"name": "r²SCAN+rVV10", "program": "dft", "known_error": "In our tests on 21 metals, its reflectance near 633 nm missed the measured one by 4 percentage points in the median, but by 19 to 28 in copper, TiN and AuAl₂, and in an earlier test by 38 in VN."}, "notes": ["The spectrum is that of independent particles, without local fields or spin–orbit coupling. The free electrons' damping isn't calculated, but taken as 0.1 eV. The transitions between bands are smeared by 0.1 eV, and their lifetimes, which would smooth peaks and dips, are left out.", "A reflectance is a flat surface's at normal incidence, and the colour is that of its mirror reflection in daylight. They and ε are means over polarisations. The film is free-standing and has that mean ε, and the sunlight is AM1.5G. The sphere is far smaller than the wavelength, and a value for a range is a mean over photon energy. The dip is the lowest clear local minimum from 390 to 750 nm, and its place is only rough.", "The lowest plasmon is taken as the first energy at which ε₁ rises through zero with an ε₂ under 2, or under 5 if that zero is sharp. The strongest peak of energy loss can lie far higher."], "caution": "Some of these results are doubtful; see the notes after them.", "values": {"unscreened_plasma_energy_of_free_electrons_eV": 1.73, "least_unscreened_plasma_energy_over_polarisations_eV": 0.18, "polarisation_of_plasmon_and_onset": "in the direction in which the crystal conducts best", "lowest_plasmon_eV": 1.92, "interband_onset_eV": null, "width_of_clear_window_above_plasmon_eV": 3.67, "reflectance_percent": {"450 nm": 9, "550 nm": 8, "633 nm": 12, "650 nm": 15}, "permittivity_at_633_nm": {"ε1": 2.7, "ε2": 0.53}, "dip_in_reflectance": {"wavelength_nm": 560, "reflectance_percent": 8}, "interband_ε2": {"0.5 eV": 5.8, "0.75 eV": 2.3, "1 eV": 1.2, "1.25 eV": 0.86, "1.5 eV": 0.66, "2 eV": 0.48, "3 eV": 0.3, "5 eV": 0.08}, "colour_CIELAB": {"L*": 35, "a*": 7, "b*": 0, "C*": 7}, "sunlight_absorbed_by_an_opaque_piece_percent": 77, "daylight_through_a_10_nm_film_percent": 93, "width_of_hyperbolic_range_eV": 1.49, "absorption_of_a_small_sphere_in_water_um2_per_um3": {"400 to 700 nm": 2.9, "700 to 1350 nm": 16}, "mean_interband_ε2_from_800_to_2500_nm": 1.8}, "structure": {"cell": {"a": 9.432, "b": 13.857, "c": 6.652, "beta": 120.41}, "sites": [["Ba", "4e", 0, 0.1362, 0.25], ["Y", "4e", 0, 0.4985, 0.25], ["Br", "8f", 0.112, 0.3298, 0.5837], ["Br", "8f", 0.2113, 0.0647, 0.7938]], "relaxed_in": "r²SCAN+rVV10", "starting_structure": "a calculated one from the Alexandria database"}, "ground_state": {"method": "r²SCAN+rVV10", "program": "dft", "energy_above_hull_meV_per_atom": 54, "magnetic_order": "none"}, "notes_on_the_results": {"notes": ["The free electrons' plasma energy is 1.73 eV (3.0 along c, 0.2 perpendicular to the bc plane and 0.2 along b). The plasmon is given for light polarised in the direction in which the crystal conducts best. With the transitions between bands, the lowest plasmon lies at 1.92 eV, where that polarisation's ε₁ rises through zero and ε₂, with the free electrons' part, is 0.49.", "Up to 8 eV, the mean ε₂ of the transitions between bands has a local peak of 7.1 at 7.2 eV. For light polarised in the direction in which the crystal conducts best, the ε₂ of the transitions between bands is already over 1 at 0.3 eV, the lowest energy that is looked at, so no onset is given. But it falls under 1 higher up. Counting only energies below 5 eV, it stays there longest from 1.23 eV, and that stretch ends at 5.58 eV. It stays under 1 from the plasmon up to 5.58 eV, which is a clear window of 3.67 eV.", "Between 0.5 and 5 eV, a small sphere of it in water absorbs with its most prominent peak at 1.39 eV, where its cross-section for each volume is 48 μm² per μm³ and ε is −3.4 + 1.1i for the polarisation that absorbs most. The sphere's plasmon needs ε₁ near −3.5 and a small ε₂.", "From 0.3 eV, the lowest energy that is looked at, to 1.79 eV the crystal is hyperbolic: ε₁ is negative for one polarisation and positive for another, and in both larger in size than ε₂. The loss matters least at 1.04 eV, where ε is −9.1 + 2.3i along c and 4.0 + 0.71i along b. Its upper end is set by the negative ε₁, and just beyond it ε is −0.53 + 0.57i along c.", "Its free electrons move almost only along one direction. Such a metal often opens a gap by a Peierls distortion, which needs a larger cell or less symmetry than the relaxation allows.", "The remaining notes are on the crystal's structure and ground state.", "The ground state's bands, in r²SCAN+rVV10, touch or overlap only slightly, and that functional can close a real gap."]}, "run_times": {"this_property": ["r²SCAN+rVV10 single point with independent-particle optics (12 atoms, 160 k-points, 40-point k-mesh for the optics, 171 bands, k·p interpolation between the k-points): 21 s on 16 vCPUs (AMD EPYC)."]}}